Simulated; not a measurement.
{"formula": "Ag2FeSiS4", "space_group": "Pc", "property": "effective masses", "method": {"name": "r²SCAN without spin–orbit coupling or phonons, as the bare bands' conductivity masses, averaged over each edge's carriers at 300 K", "program": "The DFT code and BoltzTraP2 26.3.1"}, "notes": ["A carrier's mass is the harmonic mean over directions.", "The distance to the next band is the least at one k-point, among the states within 0.1 eV of the edge.", "The moments are held in their order, which a real crystal may have lost at 300 K. Another order, even of nearly the same energy, can halve or double a heavy mass.", "The remaining notes are on the crystal's structure and ground state.", "r²SCAN can choose the wrong magnetic order, or give one to a crystal that really has none."], "caution": "Some of these results are doubtful; see the notes after them.", "structure": {"cell": {"a": 6.436, "b": 6.607, "c": 10.084, "beta": 129.01}, "sites": [["Ag", "2a", 0, 0.1489, 0], ["Ag", "2a", 0.2359, 0.3214, 0.7452], ["Fe", "2a", 0.7458, 0.3178, 0.2396], ["Si", "2a", 0.5008, 0.1857, 0.4935], ["S", "2a", 0.1523, 0.1983, 0.4767], ["S", "2a", 0.4116, 0.3171, 0.2694], ["S", "2a", 0.6124, 0.1237, 0.0062], ["S", "2a", 0.8211, 0.3405, 0.7203]], "relaxed_in": "r²SCAN", "starting_structure": "a calculated one from the Materials Project"}, "values": {"electron_mass_mₑ": 5.9, "electron_masses_by_direction_mₑ": {"along c": 3.8, "along b": 4.6, "normal to the bc plane": 35}, "electron_density_of_states_mass_mₑ": 5.0, "effective_density_of_conduction_states_at_300_K_per_cm3": 2.8e+20, "distance_to_the_next_conduction_band_of_its_spin_eV": 0.02, "hole_mass_mₑ": 7.5, "hole_masses_by_direction_mₑ": {"along b": 3.5, "at 4° from the normal to the bc plane": 15, "at 4° from c": 21}, "hole_density_of_states_mass_mₑ": 6.9, "effective_density_of_valence_states_at_300_K_per_cm3": 4.6e+20, "distance_to_the_next_valence_band_of_its_spin_eV": 0.0}, "ground_state": {"method": "r²SCAN", "program": "dft", "energy_above_hull_meV_per_atom": 6, "magnetic_order": "antiferromagnetic"}, "notes_on_the_results": {"notes": ["The gap of these bands, 0.80 eV, is well under HSE06's, 2.81, but HSE06 can overstate the gaps of such compounds, so either may be the nearer.", "The magnetic cell is twice as large as the crystal's primitive cell. That folds the bands, so the next band can be the same one, brought from another wavevector.", "The remaining notes are on the crystal's structure and ground state.", "Without a U, the gap in r²SCAN of a compound with moments on an open d shell can be several times too narrow."], "on_the_method": {"known_error": "We have no test on magnets or on bands as narrow as its electrons' and holes', whose masses depend strongly on the functional, and whose real carriers often hop as small polarons."}}, "run_times": {"this_property": ["r²SCAN single point with band energies, 6 runs (32 atoms, 54 k-points, spin-polarised): from 86 s (bands at 15 k-points) to 23 min (bands at 320 k-points) on 16 vCPUs, summing to 56 min.", "BoltzTraP2, band interpolation and Boltzmann transport (32 atoms, 12 bands, 195 irreducible k-points): 5 s on 4 vCPUs (AMD EPYC).", "Together these used 15 vCPU-hours."]}}